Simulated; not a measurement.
{"formula": "Zr2FeCo3", "space_group": "R-3m", "property": "relaxed structure and formation energy", "method": {"name": "r²SCAN", "program": "dft", "known_error": "On magnetic metals in our tests, it missed measured formation enthalpies by 0.08 eV per atom and volumes by 2% on average. Its competing phases and elements may have used any of our builds. Put on one zero, their energies agreed within 0.13 meV per atom in nine of ten, but about one magnetic run in fifty ended in another state."}, "notes": ["A learned potential took the relaxation's first steps, and DFT finished it. No distortion of lower symmetry was looked for, except any that an order of spins or orbitals brings, so the crystal may be unstable against one.", "The hull is built from a list of measured and predicted phases of these elements, in the same method. Most of those were relaxed by a learned potential and then loosely by DFT, which in a few left the potential's cell as it was.", "In our tests the cohesive energies of 22 transition metals missed by 0.4 eV per atom on average, and a compound carries its elements' errors in proportion.", "The states at the Fermi level are averaged over about 0.1 eV.", "The formation energy is relative to ω-Zr (lower in r²SCAN than its usual form), ferromagnetic bcc Fe and ferromagnetic fcc Co (lower in r²SCAN than its usual form).", "Our list of phases has no other structure of this formula, so none was compared.", "The relaxed crystal is itself among the listed phases, one from the Materials Project.", "r²SCAN puts the magnetic metals Cr, Fe and Co too low in energy beside many of their compounds, so one that has been made can seem unstable, most of all where that element is among its competing phases. In our tests, the formation energies of CoSb, Co₂P, Zr₂Co, HfCo₂, FeGe, FeSi and Cr₃Si lay about 0.1 to 0.2 eV per atom above measured ones, but those of Pt's alloys with Cr or Fe (CrPt₃, FePt, FePt₃ and Fe₃Pt) lay about as far below.", "r²SCAN can give a metal moments that are too large, or that the real one lacks, and can choose the wrong order."], "values": {"formation_energy_eV_per_atom": -0.217, "energy_above_hull_meV_per_atom": 68, "cohesive_energy_eV_per_atom": 5.25, "band_gap_eV": 0.0, "states_at_fermi_level_per_eV_per_atom": 0.73, "unenhanced_sommerfeld_coefficient_mJ_per_K2_per_mol_of_atoms": 1.73, "density_g_per_cm3": 8.05, "volume_Å3_per_atom": 14.27, "magnetic_order": "ferromagnetic", "kind_of_order_is_decided_in_this_method": true, "net_moment_μB_per_formula_unit": 5.21, "dimensions_of_bonding": 3, "is_polar": false, "nearest_neighbours_Å": {"Fe–Co": 2.45, "Zr–Co": 2.85}, "neighbours": {"Zr": "9 Co (3 at 2.85 and 6 at 2.92 Å), 3 Fe at 2.93 Å and 4 Zr (1 at 3.00 and 3 at 3.04 Å)", "Fe": "6 Co at 2.45 Å and 6 Zr at 2.93 Å [icosahedron]", "Co": "2 Fe at 2.45 Å, 4 Co at 2.50 Å and 6 Zr (2 at 2.85 and 4 at 2.92 Å) [icosahedron]"}, "lowest_mixture_of_other_formulas": [{"formula": "ZrCo", "space_group": "Pm-3m", "share_of_atoms": 0.667, "formation_energy_eV_per_atom": -0.318, "structure_is_from": "the Materials Project"}, {"formula": "FeCo", "space_group": "Pm-3m", "share_of_atoms": 0.333, "formation_energy_eV_per_atom": -0.219, "structure_is_from": "the Materials Project"}], "energy_above_that_mixture_meV_per_atom": 68}, "structure": {"cell": {"a": 5.003, "c": 11.851}, "sites": [["Zr", "6c", 0, 0, 0.3735], ["Fe", "3a", 0, 0, 0], ["Co", "9d", 0.5, 0, 0.5]], "relaxed_in": "r²SCAN", "before_relaxation": {"source": "a calculated one from the Materials Project", "space_group": "R-3m", "cell": {"a": 5.01, "c": 11.81}, "sites": [["Zr", "6c", 0, 0, 0.3732], ["Fe", "3a", 0, 0, 0], ["Co", "9d", 0.5, 0, 0.5]]}}, "run_times": {"relaxation_and_ground_state": ["r²SCAN single point, 3 runs (6 atoms, spin-polarised): from 10 s (5×5×5 k-mesh) to 3.6 min (8×8×8 k-mesh, light settings) on 4 vCPUs (Intel Xeon), summing to 4.8 min.", "r²SCAN single point (6 atoms, 8×8×8 k-mesh, spin-polarised, light settings): 27 s on one H100 GPU.", "r²SCAN single point, 2 runs (12 atoms, 256 k-points, spin-polarised, light settings): 2.1 to 4.5 min each on 16 vCPUs.", "r²SCAN relaxation, 2 runs (spin-polarised, 6 steps): 9 s (6 atoms, 8×8×8 k-mesh) and 85 s (12 atoms, 256 k-points) on 16 vCPUs (Intel Xeon).", "r²SCAN relaxation (12 atoms, 240 k-points, spin-polarised, 6 steps): 1.9 min on 4 vCPUs (Intel Xeon 6975P-C).", "r²SCAN single point, 7 runs: from 5 s (6 atoms, 8×8×8 k-mesh, light settings) to 3.7 min (12 atoms, 500 k-points, spin-polarised) on 4 vCPUs, summing to 6.6 min.", "r²SCAN single point (12 atoms, 256 k-points, spin-polarised, light settings): 71 s on 16 vCPUs (Intel Xeon).", "r²SCAN single point (12 atoms, 64 k-points, spin-polarised): 18 s on 4 vCPUs (AMD EPYC 9R45).", "r²SCAN relaxation (12 atoms, 256 k-points, spin-polarised, 8 steps): 2.1 min on 4 vCPUs (AMD EPYC 9R45).", "r²SCAN single point with band energies (6 atoms, 10×10×10 k-mesh, bands at 278 k-points, spin-polarised): 40 s on 4 vCPUs (Intel Xeon 6975P-C).", "Together these used 3.6 vCPU-hours and 27 s of an H100."]}}